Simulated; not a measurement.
{"formula": "Sc2Ir5GeSi2", "space_group": "P4/mbm", "property": "plasma frequency and Fermi velocity", "method": {"name": "r²SCAN", "program": "The DFT code and BoltzTraP2 26.3.1", "known_error": "In our tests on 28 metals, its plasma frequencies missed the measured ones by 13% in the median and were mostly too high, most of all in the magnets Fe and FeSn, at 1.7 and 2.6 times the measured."}, "notes": ["BoltzTraP2 interpolated the bands from 84 irreducible k-points. The sums over the Fermi surface are at 300 K, without spin–orbit coupling. The plasma frequency is Drude's, unscreened. All electrons are taken to have one mean free path λ, which isn't calculated. Correlations that make electrons heavier are left out."], "caution": "Some of these results are doubtful; see the notes after them.", "structure": {"cell": {"a": 9.327, "c": 3.48}, "sites": [["Sc", "4g", 0.1732, 0.6732, 0], ["Ir", "2c", 0, 0.5, 0.5], ["Ir", "8j", 0.0705, 0.2071, 0.5], ["Ge", "2a", 0, 0, 0], ["Si", "4g", 0.3738, 0.8738, 0]], "relaxed_in": "r²SCAN", "starting_structure": "a calculated one from the Alexandria database"}, "values": {"plasma_frequency_eV": 4.62, "rms_fermi_velocity_1e5_m_per_s": 6.47, "resistivity_times_mean_free_path_1e-16_ohm_m2": 16.2, "lowest_plasma_frequency_eV": 2.18, "highest_plasma_frequency_eV": 7.38, "resistivity_times_mean_free_path_along_best_axis_1e-16_ohm_m2": 6.55, "resistivity_times_mean_free_path_along_worst_axis_1e-16_ohm_m2": 61.9}, "ground_state": {"method": "r²SCAN", "program": "dft", "energy_above_hull_meV_per_atom": 85, "magnetic_order": "none"}, "notes_on_the_results": {"notes": ["The plasma frequency is 2.18 eV in the ab plane and 7.38 along c, with a root mean square of 4.62. On their own k-mesh, these sums have 0.30 states per eV and atom at the Fermi level.", "The resistivity times λ is 61.9 × 10⁻¹⁶ Ω m² in the ab plane and 6.55 along c, with a harmonic mean of 16.2.", "Its free electrons move almost only along one direction. Such a metal often opens a gap by a Peierls distortion, which needs a larger cell or less symmetry than the relaxation allows."]}, "run_times": {"this_property": ["r²SCAN single point with band energies, 3 runs (20 atoms, 144 k-points): from 12 s (bands at 40 k-points) to 63 s (bands at 320 k-points) on 16 vCPUs (Intel Xeon), summing to 1.8 min.", "BoltzTraP2, band interpolation and Boltzmann transport, 2 runs (20 atoms, 10 bands): 5 s (84 irreducible k-points) and 6 s (40 irreducible k-points) on 4 vCPUs (AMD EPYC).", "Together these used 29 vCPU-minutes."]}}